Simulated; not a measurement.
{"step": "Ni(CH2CHCH2)2* → Ni(CH2CHCH2)* + CH2CHCH2*", "covered_by": "H*, 8 in the cell, or 7.6 a nm²", "face": "δ-Ni₂Si(100)", "about": "Part of a network of reactions for the thermal atomic layer deposition of Ni2Si on itself. The slab was cut from the crystal at rev-vdW-DF2's lattice (a = 5.016, b = 3.715, c = 7.040 Å), and is 6.9 Å thick, with its lowest 44% of atoms held and Ni outermost. In rev-vdW-DF2 it had the lowest surface energy, by only 1 to 3%, of 57 endings of 9 low-index faces that aren't polar, each in its smallest cell, at chemical potentials midway between those of the film's equilibria with its two neighbouring solids. In rev-vdW-DF2's tests of this slab with Cl, CO and an adatom, a finer k-mesh than the energies' moved an energy of adsorption by up to 0.007 eV (0.5%), a wider cell (where the site was the same) by 0.009 eV (0.7%), and more held layers by 0.07 eV (5.0%), where the percentages are of those energies' mean size. The film is taken to be this form of the crystal, though it may grow in another, or be amorphous.", "method": "Plane-wave PAW DFT in our DFT code. rev-vdW-DF2 made the structures and vibrations, from starts that learned potentials proposed, and r²SCAN+rVV10, optB88-vdW and RPBE are single points on those structures. optB88-vdW is close kin to rev-vdW-DF2, so their agreement shows little. RPBE has no dispersion, so it binds large fragments too weakly, to the slab and to each other. A star marks what is adsorbed. Energies are electronic, with no zero-point energy unless they say so. PET-MAD ran with D3 dispersion. The slab is Ni48Si24, with its lowest 32 atoms held, in a cell of 1.05 nm² by 22.5 Å, with a dipole correction. Its k-mesh is 2×2 shifted for structures and 3×3 for energies, which are extrapolated from a Gaussian smearing of 0.2 eV. Each energy had a search for lower electronic states. rev-vdW-DF2's also tested for a magnet, and the other methods have spin only where it found one. In a bond or a structure the slab's atoms are marked (s) and the layer's (l), and z is from the slab's highest atom under the layer alone. Atoms count as bonded within 1.22 times the sum of their covalent radii plus 0.1 Å, and hollows of different stacking aren't told apart. Wavenumbers are with the slab held still, so by the reduced mass the stretch of a bond to one of its atoms is too low, by up to about half where that atom is much the lighter. The layer is held still too, so the stretch of a heavy atom's bond to one of its light atoms can be several times too low. The layer's copies are spectators, and whatever the equation names is added to them. Every structure has that same count, which stay whole on the slab but are arranged anew, and its energy is taken against the layer alone, as its own search arranged it, which needn't be the lowest way. What is added can squeeze the spectators into the rest of a small cell, which can cost more than on a wide face at this coverage. Only a metal atom that is added, bare or in a complex, may bond to spectators, and not if one of its ligands is their like. Any other bond to one counts as another species, and so as another step. Whether such a layer would form, or last at a process's temperature, isn't tested here. Each reactant and product is at its lowest found, in a cell of its own with the whole layer. But Ni(CH2CHCH2)2* was sought by landing the free molecule, so a lower form may lie behind a barrier. A path may pass through such a form, and the values still count from the given one.", "the_layer_alone_in_rev-vdW-DF2": {"copies_by_their_bonds": {"H to 2 Ni": 4, "H to 1 Ni and 1 Si": 4}}, "search": "The learned potential PET-MAD began 32 scans, tried tops in 64 further arrangements of the spectators, and refined the lowest. A further search put DFT's top on the clean face among the spectators. DFT tried only the lowest few paths, and a lower one may exist. Moves between sites, of the spectators too, are taken to be faster than the step.", "known_errors": ["Against 15 barriers of small molecules on Ru, Rh, Ir and NiAl, derived from measurements (three are those of functionals that match molecular beams, one of them RPBE), the mean absolute error was 0.41 eV (46% of the mean size) in rev-vdW-DF2, 0.50 (55%) in r²SCAN+rVV10, 0.35 (39%) in optB88-vdW and 0.16 (18%) in RPBE. On average rev-vdW-DF2 put the 7 from the gas 0.56 eV (77%) too low, the 5 splittings on the surface 0.29 eV (31%) too low and the 3 recombinations 0.28 eV (22%) too high. In rev-vdW-DF2, 29 differences between them of over 0.2 eV (0.87 on average) were 58% off, and 86% had the right sign. So rev-vdW-DF2 missed our pass mark (0.2 eV and 25%, with differences under 50% off and 85% right in sign). RPBE met it. Trends between faces are barely tested. No measured case had a halogen, a precursor or a large ligand, or was on Mo or a silicide.", "In all 26 whole reactions that were checked against tabulated enthalpies (of metal halides, carbonyls and RuO₄), all four methods put the way from the gaseous precursor to the film too far uphill, by a mean 1.6 to 1.9 eV a molecule (47% to 57% of the mean size). Their spread doesn't show this error, and how it's shared among the steps is unknown.", "That check is of clean faces. Among spectators only two values were checked, water's binding among O on Ru and CO's barrier to burning among O on Rh (with 0.44 of a layer, against the measured 0.5), and the mean absolute error was 0.18 eV (20% of the mean size) in rev-vdW-DF2, 0.33 (37%) in r²SCAN+rVV10, 0.18 (21%) in optB88-vdW and 0.27 (30%) in RPBE. These are too few for a pass.", "A lower arrangement may exist. A fragment that is no step's reactant has seldom had such a start.", "Of 161 random states and tops on covered faces, a search twice as long from another seed found one lower by over 0.1 eV for 29 (18%), by 1.12 eV at most, and only a higher one for 25. It found one for 1 of the 2 that had none.", "In 14 random cases with no spin in the narrower cells, VASP's r²SCAN+rVV10 gave the saddles' heights over their two ends within 0.008 eV of this program's on average (1.0% of their mean size), and 0.04 eV at worst."], "outcome": "The top is a saddle that was converged on DFT's forces, with a negative curvature along its mode. DFT relaxations from its two sides gave the structures before and after it. Those could stop at 0.05 eV/Å, so either may be a shelf and no true minimum.", "top_above_the_reactants_eV": {"covered": {"rev-vdW-DF2": 0.04, "r²SCAN+rVV10": 0.06, "optB88-vdW": 0.05, "RPBE": 0.04, "range": "0.02 eV, of values near zero (0.02 eV without RPBE)"}, "clean": {"rev-vdW-DF2": 0.34, "r²SCAN+rVV10": 0.33, "optB88-vdW": 0.35, "RPBE": 0.32}}, "top_above_the_free_molecule_eV": {"covered": {"rev-vdW-DF2": -2.33, "r²SCAN+rVV10": -2.54, "optB88-vdW": -2.39, "RPBE": -0.67, "range": "1.87 eV, 94% of their mean size (0.21 eV without RPBE)", "signs": "agree"}, "clean": {"rev-vdW-DF2": -2.71, "r²SCAN+rVV10": -3.03, "optB88-vdW": -2.57, "RPBE": -1.05}}, "rise_of_the_top_from_the_clean_face_eV": {"rev-vdW-DF2": 0.37, "r²SCAN+rVV10": 0.49, "optB88-vdW": 0.19, "RPBE": 0.38, "range": "0.30 eV, 84% of their mean size (0.30 eV without RPBE)", "signs": "agree"}, "entrance": "PET-MAD pressed the molecule through the layer onto the slab and lifted it off in several ways, and DFT relaxed only the highest point of the lowest one or two, with the height of its centre held and springs that keep its bonds from stretching far, which can raise it. A point whose layer then moved by over 0.8 Å is passed over, so the easiest way in may be lower. It lay 3.5 Å from the slab, and at -0.32 eV against the free molecule in rev-vdW-DF2. So no clear barrier over the gas was seen, but the potential may hide one further in.", "rates": {"about": "By transition-state theory, at kT/h over the highest in free energy of the top and the two sides, with no tunnelling, diffusion or count of equivalent paths. Where two fragments meet, a constant is per site, and is to be multiplied by both coverages. The adsorbate's atoms vibrate harmonically on a rigid slab, with imaginary modes and those under 50 cm⁻¹ raised to that, which understates the entropy of what is loosely bound. They leave out the layer's own vibrations and the entropy of its arrangements. The products apart have no energy here, so no rise to them is counted.", "°C": [200, 300, 400], "forward": {"rev-vdW-DF2_zero_point_change_to_the_top_eV": -0.02, "rev-vdW-DF2_prefactor_over_the_top_at_300_°C_per_s": "4.1e+12", "log10_rate_constant_per_s": {"rev-vdW-DF2": [12.3, 12.4, 12.4], "r²SCAN+rVV10": [12.2, 12.3, 12.3], "optB88-vdW": [12.2, 12.3, 12.4], "RPBE": [12.4, 12.5, 12.5], "range": [0.2, 0.2, 0.2], "range_without_RPBE": [0.1, 0.1, 0.1]}}, "from_the_gas": {"about": "Of an ideal gas that is trapped at every collision, and then either leaves or takes this step, on 15 sites a nm². It assumes a free way to where the path begins, which may be a ready hole in the layer, so the real chance may be orders of magnitude lower.", "collisions_per_site_and_s_at_10_Pa": [6800.0, 6200.0, 5700.0], "log10_chance_per_collision_if_the_way_in_is_free": {"rev-vdW-DF2": [0.0, 0.0, 0.0], "r²SCAN+rVV10": [0.0, 0.0, 0.0], "optB88-vdW": [0.0, 0.0, 0.0], "RPBE": [0.0, -0.4, -0.9], "range": [0.0, 0.4, 0.9], "range_without_RPBE": [0.0, 0.0, 0.0]}}}, "in_rev-vdW-DF2": {"apart": {"Ni(CH2CHCH2)2*": "Ni to 2 Ni and 2 Si; C to 1 Ni (×3); Ni to a spectator's H"}, "along_the_path": {"before": {"eV_against_the_top_on_the_structures_mesh": -0.05, "parting_Ni1–C15_Å": 2.11, "bonded": "Ni to 1 Ni and 2 Si; C to 1 Ni (×3); Ni to a spectator's H"}, "top": {"eV_against_the_top_on_the_structures_mesh": 0.0, "parting_Ni1–C15_Å": 2.35, "bonded": "Ni to 2 Ni and 2 Si; C to 1 Ni (×3); Ni to a spectator's H"}, "after": {"eV_against_the_top_on_the_structures_mesh": -0.46, "parting_Ni1–C15_Å": 3.43, "bonded": "Ni to 4 Ni and 2 Si; C to 1 Ni (×4); Ni to a spectator's H"}}, "at_the_top": {"bonds_to_the_slab_Å": {"Ni1–Si(s)": [2.27, 2.48], "Ni1–Ni(s)": [2.57, 2.78], "C2–Ni(s)": [2.03], "C10–Ni(s)": [2.07], "C13–Ni(s)": [2.04]}, "own_bonds_Å": {"C2–C5": 1.44, "Ni1–C7": 2.11, "C5–C7": 1.4, "C10–C13": 1.41, "Ni1–C15": 2.35, "C13–C15": 1.44}, "bader_charge_e": -0.18, "bader_charges_e": {"Ni1": 0.18, "C2": -0.14, "C5": -0.07, "C7": -0.14, "C10": -0.13, "C13": -0.09, "C15": -0.14}, "work_function_eV": {"the_layer_alone": 5.42, "with_it": 4.48}, "wavenumbers_cm-1": "123i 82 87 100 111 170 182 191 207 237 274 317 351 391 411 456 468 634 693 717 720 839 852 884 910 929 935 951 957 973 983 1177 1192 1222 1235 1370 1384 1425 1437 1479 1479 2996 3024 3026 3034 3039 3047 3072 3107 3122 3139", "to_the_nearest_spectators_Å": ["Ni1–H(l) 1.61", "H14–H(l) 2.35", "H4–H(l) 2.43"], "structure_Å": "Ni1 0.00 0.00 0.76; C2 2.99 -0.68 1.95; H3 3.82 -0.21 2.48; H4 3.15 -1.75 1.80; C5 1.68 -0.31 2.42; H6 1.63 0.68 2.90; C7 0.54 -1.13 2.46; H8 -0.27 -0.89 3.15; H9 0.65 -2.19 2.24; C10 1.05 3.53 2.07; H11 1.28 4.59 2.18; H12 1.84 2.84 2.36; C13 -0.30 3.12 2.03; H14 -1.06 3.90 1.95; C15 -0.75 1.76 2.13; H16 -1.83 1.63 2.11; H17 -0.26 1.14 2.88; Ni(s) -0.65 -0.93 -1.77; Ni(s) 1.12 0.94 -1.35; Si(s) -1.13 1.31 -0.71; Si(s) 1.57 -1.25 -0.68; Ni(s) 3.09 0.31 0.17; Ni(s) 0.50 2.93 0.16; H(l) -1.49 -0.54 1.04; H(l) -3.09 4.61 0.99; H(l) 5.00 -3.12 1.00"}}, "notes": ["Ni(CH2CHCH2)2* is bound differently on the clean face (Ni to 3 Ni and 2 Si; C to 1 Ni (×4); C to 2 Ni; H to 1 Ni), so the two faces' values are of unlike states.", "The two faces' tops are bound in unlike ways, so their difference includes a change of path."], "run_times": ["a search for a fragment's layers with the learned potential PET-MAD (97 atoms): 1,831 s on 16 vCPUs (AMD EPYC).", "anneals by molecular dynamics, and relaxations with a learned potential, and not DFT (80 atoms): 147 s on one shared H100.", "relaxations with a learned potential, and not DFT (80 atoms): 1 s on one shared H100.", "rev-vdW-DF2 relaxation of a slab in our DFT code, 5 runs (80 atoms): 53 to 125 s each on 16 vCPUs (AMD EPYC, Intel Xeon).", "rev-vdW-DF2 single point on a slab in our DFT code, with a search for lower electronic states, 3 runs (80 to 97 atoms): 20 to 348 s each on 16 vCPUs (AMD EPYC).", "a search for a fragment's poses with the learned potential PET-MAD (89 atoms): 1,311 s on 16 vCPUs (AMD EPYC).", "a search for a step's saddles with the learned potential PET-MAD, 3 runs (89 to 97 atoms): 577 to 1,698 s each on 16 vCPUs (AMD EPYC, Intel Xeon).", "a search for a fragment's poses among spectators with the learned potential PET-MAD (97 atoms): 896 s on 16 vCPUs (AMD EPYC).", "rev-vdW-DF2 search for a saddle and its ends in our DFT code, with the learned potential PET-MAD choosing the steps, 3 runs (97 atoms): 535 to 1,144 s each on 16 vCPUs (AMD EPYC, Intel Xeon).", "r²SCAN+rVV10 single point on a slab in our DFT code, with a search for lower electronic states, 2 runs (80 to 97 atoms): 158 to 460 s each on 16 vCPUs (AMD EPYC, Intel Xeon).", "optB88-vdW single point on a slab in our DFT code, with a search for lower electronic states, 2 runs (80 to 97 atoms): 33 to 46 s each on 16 vCPUs (AMD EPYC).", "RPBE single point on a slab in our DFT code, with a search for lower electronic states, 2 runs (80 to 97 atoms): 34 to 46 s each on 16 vCPUs (AMD EPYC).", "rev-vdW-DF2 force constants of an adsorbate by finite differences in our DFT code, 3 runs (97 atoms): 844 to 1,567 s each on 16 vCPUs (Intel Xeon)."]}